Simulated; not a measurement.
{"formula": "Y2PdSi2", "space_group": "C2/m", "property": "magnetic ground state among collinear orders", "method": {"name": "r²SCAN", "program": "dft", "known_error": "On metals with no moment on V to Ni or in an f shell in our tests, it told rightly whether a magnet has a net moment or is an antiferromagnet in 4 of 7, gave moments to 7 of 18 that have no magnetic order, and made weak magnets' moments several times too large. Its competing phases and elements may have used any of our builds. Put on one zero, their energies agreed within 0.13 meV per atom in nine of ten, but about one magnetic run in fifty ended in another state."}, "notes": ["The moments are spins alone, and a site's is that within a sphere whose radius is about 0.4 of its atom's shortest bond.", "A label such as Y1 counts that element's sites, in the structure's order.", "The polarisation is averaged over about 0.1 eV.", "r²SCAN can give a metal moments that are too large, or that the real one lacks, and can choose the wrong order."], "caution": "Some of these results are doubtful; see the notes after them.", "structure": {"cell": {"a": 10.5, "b": 4.253, "c": 10.155, "beta": 118.2}, "sites": [["Y", "4i", 0.0041, 0, 0.3239], ["Y", "4i", 0.188, 0, 0.1044], ["Pd", "4i", 0.2724, 0, 0.6403], ["Si", "4i", 0.3666, 0, 0.4374], ["Si", "4i", 0.4869, 0, 0.1154]], "relaxed_in": "r²SCAN", "starting_structure": "a calculated one from the Alexandria database"}, "values": {"magnetic_order": "ferromagnetic", "kind_of_order_is_decided_in_this_method": true, "net_moment_μB_per_formula_unit": 0.62, "magnetisation_T": 0.072, "site_moments_μB": {"Y1": 0.06, "Y2": 0.17}, "spin_polarisation_at_fermi_level_percent": 22, "list_of_orders": [{"order": "parallel spins", "energy_meV_per_magnetic_atom": 0}, {"order": "spins opposed in all of the Y2–Y2 pairs at 7.60 Å", "energy_meV_per_magnetic_atom": 6.3}, {"order": "spins opposed in all of the Y2–Y2 pairs at 7.60 Å (0.2 μB on only half of the Y)", "energy_meV_per_magnetic_atom": 17.8}, {"order": "no moments", "energy_meV_per_magnetic_atom": 64}]}, "ground_state": {"method": "r²SCAN", "program": "dft", "energy_above_hull_meV_per_atom": 5}, "notes_on_the_results": {"notes": ["By their coarse meshes of k-points, the list's energies can be several meV off.", "This is the lowest state found from 14 collinear starts. The list's distances and energies, per magnetic atom, are from rougher runs with fewer k-points, on the structure relaxed from parallel spins. With the full k-points, and relaxed only where that promised a gain, the best other state lies 5.2 meV per magnetic atom higher. Most of the moment lies outside the spheres of the atoms that count as magnetic, so these energies aren't couplings between those atoms' spins. The atoms that count as magnetic here are half of the Y."]}}